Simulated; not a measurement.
{"formula": "SrLaNiTaO6", "space_group": "F-43m", "property": "effective masses", "method": {"name": "r²SCAN+U without spin–orbit coupling or phonons, as the bare bands' conductivity masses, averaged over each edge's carriers at 300 K", "program": "The DFT code and BoltzTraP2 26.3.1"}, "notes": ["The distance to the next band is the least at one k-point, among the states within 0.1 eV of the edge.", "The masses are averaged over magnetic domains.", "Spin–orbit coupling on its heavy atoms can change the masses markedly.", "The moments are held in their order, which a real crystal may have lost at 300 K. Another order, even of nearly the same energy, can halve or double a heavy mass.", "These masses can depend strongly on the U, and with the same U two codes differed by a quarter in one of our tests. Real carriers in such a crystal may hop as small polarons, which are left out.", "The remaining notes are on the crystal's structure and ground state.", "In our tests on oxides of divalent Mn or Ni, the gap in r²SCAN with a U was mostly too narrow, by up to 1.8 eV.", "r²SCAN+U can choose the wrong magnetic order, or give one to a crystal that really has none."], "caution": "Some of these results are doubtful; see the notes after them.", "structure": {"cell": {"a": 7.948}, "sites": [["Sr", "4a", 0, 0, 0], ["La", "4b", 0.5, 0.5, 0.5], ["Ni", "4c", 0.25, 0.25, 0.25], ["Ta", "4d", 0.75, 0.75, 0.75], ["O", "24g", 0.5032, 0.25, 0.25]], "relaxed_in": "r²SCAN+U (U = 2.4 eV on Ni)", "starting_structure": "a calculated one from the Alexandria database"}, "values": {"electron_mass_mₑ": 39, "electron_density_of_states_mass_mₑ": 31, "effective_density_of_conduction_states_at_300_K_per_cm3": 4.3e+21, "distance_to_the_next_conduction_band_of_its_spin_eV": 0.0, "hole_mass_mₑ": 2.7, "hole_density_of_states_mass_mₑ": 8.1, "effective_density_of_valence_states_at_300_K_per_cm3": 5.8e+20, "distance_to_the_next_valence_band_of_its_spin_eV": 0.0}, "ground_state": {"method": "r²SCAN+U", "program": "dft", "energy_above_hull_meV_per_atom": 49, "magnetic_order": "antiferromagnetic"}, "notes_on_the_results": {"notes": ["Two bands of one spin meet at the valence top, to within 5 meV.", "The magnetic cell is twice as large as the crystal's primitive cell. That folds the bands, so the next band can be the same one, brought from another wavevector.", "The remaining notes are on the crystal's structure and ground state.", "Another structure of this formula, one from the Materials Project in space group Cm, lies 33 meV per atom below the crystal."], "on_the_method": {"known_error": "We have no test on magnets or on bands as narrow as its electrons', whose masses depend strongly on the functional and the U, and whose real carriers often hop as small polarons."}}, "run_times": {"this_property": ["r²SCAN+U single point with band energies, 6 runs (20 atoms, 256 k-points, spin-polarised): from 32 s (bands at 1 k-point) to 3.2 min (bands at 320 k-points) on 16 vCPUs, summing to 9.2 min.", "BoltzTraP2, band interpolation and Boltzmann transport (20 atoms, 42 bands, 453 irreducible k-points): 12 s on 4 vCPUs (AMD EPYC).", "Together these used 2.5 vCPU-hours."]}}